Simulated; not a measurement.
{"property": "core-level binding energies and their shifts (XPS)", "surface": "bare Ta(110)", "species": "HfCl4 (hafnium tetrachloride), adsorbed whole. Its Hf is bonded to 2 Ta of the surface; 2 of its Cl are each bonded to 1 Ta of the surface; 2 of its Cl are each bonded to 3 Ta of the surface.", "structure_from": "r²SCAN+rVV10 in our DFT code relaxed it, after a search with a learned potential. It's the lowest structure found in which the adsorbate stays whole, and its reactions, which may lead lower, weren't searched for. In that functional it lies at -3.45 eV from the clean slab and the free adsorbate.", "series": ["Core levels after adsorption of compounds of Hf on bare Ta(110), changing the ligands", "Core levels after adsorption of the compounds MCl4 on bare Ta(110), changing the central atom M", "Core levels after adsorption of HfCl4 on the close-packed faces of bare metals, changing the metal"], "slab": "The slab was cut from the bulk crystal, with 4 atomic layers. The lowest 2 are held at the bulk's places. Here its cell has 64 Ta, Hf and 4 Cl in all, on 1.23 nm², which makes 0.81 of the added species per nm².", "definition": "A binding energy is the energy that takes one electron out of that atom's core shell, with the other electrons relaxed and the nuclei held, as in the main line of an X-ray photoelectron spectrum (XPS). It counts from the Fermi level. For a shift from a gas, the clean face's work function is added. A shift is this line less the other, so that a positive one is a higher binding energy. Its initial-state part is the change in the depth of the shell's Kohn–Sham level without a hole, and its final-state part is the rest, which is negative where the hole is better screened. Satellites, multiplets and vibrations are left out.", "method": "Plane-wave PAW DFT in VASP 6.6.1, in r²SCAN, RPBE and PBEsol, all on that one structure, with a cutoff of 450 eV, real-space projectors, Gaussian smearing of 0.15 eV, a shifted 3×3 mesh, and the Coulomb kernel cut off across the vacuum. The PAW files are Ta_pv, Hf_sv_GW and Cl_GW. Each energy is the difference of two self-consistent total energies, with and without the hole (ΔSCF). The hole is spherical and has no spin, and the rest of the core is frozen. The runs have no spin. The electron goes to the Fermi level. Our own classical correction, for a charge and its mirror image with the calculated dipole, takes out the repulsion of the hole's periodic images. Charges are Bader's, from critic2, and count the hole's own. They're only a rough guide to a shift, since a hole makes its atom's basin swell, and the border between two atoms of one element moves easily. So a species' gain of Bader electrons overstates what the hole draws from the slab, most of all where its atom is bonded to the surface. A bond here is a distance within about 0.4 Å of the sum of two covalent radii.", "scale": "The calculation gives only differences, so each functional is made to match one measured line of each element, which no shift depends on: Hf 4f7/2 at 14.2 eV from the Fermi level in hafnium (as given by the X-Ray Data Booklet); Cl 2p3/2 at 207.39 eV in HCl gas (as given by Beach, 1985); Ta 4f7/2 at 21.6 eV from the Fermi level in tantalum (as given by the X-Ray Data Booklet).", "known_errors": "Our lab check was on faces of metals, clean and with atoms or small molecules. r²SCAN missed 19 measured shifts of the substrate's own top atoms by 0.07 eV on average, or 20% of their mean size (RPBE by 0.06 eV and PBEsol by 0.06 eV), and by 0.1 at most, and had the right sign in 15 of the 15 of 0.2 eV or more. It missed 34 binding energies by 0.20 eV on average, or 0.05% (RPBE by 0.26 eV and PBEsol by 0.27 eV), and by 0.7 at most. In a change of those from one species or surface to another it missed by 0.29 eV, or 23% of the changes' mean size. That met our own marks. It had no case like this one, with such a species on this sort of substrate, so these values' errors may be larger. A transition metal's own line in a compound is less sure: r²SCAN missed 6 measured shifts of Ti, Cr, Fe and Co between gases by 0.45 eV on average, or 18% (HSE06 by 0.30 eV). The scale of Hf is set in a metallic crystal, and carries over to other materials less well. On such scales r²SCAN's binding energies of gases were off from measurements by -0.1 to +0.1 eV for Sn, -1.2 to -0.3 eV for Ti, -1.1 to -0.3 eV for Cr, +0.3 to +0.4 eV for Fe and +0.2 to +0.9 eV for Co (at most 0.3%), and no other element was tested. A distance between such a line and another element's has that error too, and shifts between like compounds should be surer. On the molecules by which we chose the PAW files, r²SCAN's shifts differed on average from those of all-electron PySCF, whose whole core relaxes, by 0.04 eV for Hf (2%; 3 molecules; 0.25 eV in the final-state part alone), 0.09 eV for Cl (3%; 7 molecules; 0.03 eV in the final-state part alone) and 0.19 eV for Ta (6%; 3 molecules; 0.07 eV in the final-state part alone). In tests on Al, Cu or Ru, a line moved by 0.02 eV on average and 0.07 at most with the holes twice as far apart, at the same coverage (6 holes, in PBEsol); by 0.01 eV on average and 0.02 at most with a finer k-mesh (6 holes, in PBEsol); by 0.04 eV on average and 0.14 at most with a cutoff of 600 eV and exact projectors (6 holes, in r²SCAN). At the top of a tall species the holes' distance moved one by 0.11 eV. No thicker slab of a metal was tested. No shift of a surface species from a free molecule was checked against measurements, and such a one also has the error of the face's vacuum level. The lines are for this coverage, and include the field of the species in the other cells. In three PBEsol tests outside metals, a quarter of the coverage moved a line by 0.14 to 0.37 eV, or 14 to 27% of the species' change to the vacuum level. A line also depends on its structure: bonds 0.02 Å shorter moved one molecule's Hf 4f by 0.22 eV.", "doubts_on_the_structure": ["It counts as whole, but has 2 Hf–Cl bonds stretched by over 18%, and so has gone part of the way to a reaction."], "substrate": {"about": "Its own lines are of a hole in a supercell of 64 atoms of the bulk crystal, at the slab's calculated lattice. The scales' crystals have lattices of their own, so even a pure metal's line can differ a little from the one that sets its scale.", "binding_energy_eV": {"Ta 4f7/2": {"r²SCAN": 21.57, "RPBE": 21.57, "PBEsol": 21.57}}, "clean_face's_work_function_eV": {"r²SCAN": 4.89, "RPBE": 4.66, "PBEsol": 4.88}, "work_function_with_the_species_in_r²SCAN_eV": 4.19}, "lines": [{"line": "Hf 4f7/2", "atom": "Hf1", "which_is": "Hf in HfCl4, bonded to 4 Cl, and to 2 Ta of the surface", "atoms_like_it_with_itself": 1, "bond_lengths_ang": {"Cl": [2.47, 2.47, 2.83, 2.83], "surface Ta": [2.76, 2.76]}, "height_over_the_clean_face's_outermost_heavy_atom_ang": 2.3, "binding_energy_eV": {"r²SCAN": 15.07, "RPBE": 15.05, "PBEsol": 15.02}, "shifts": [{"from": "free HfCl4's Hf bonded to 4 Cl", "eV": {"r²SCAN": -4.31, "RPBE": -4.2, "PBEsol": -3.98}, "initial-state_part_in_r²SCAN_eV": -0.76, "final-state_part_in_r²SCAN_eV": -3.55}], "in_r²SCAN": {"bader_charge_without_and_with_the_hole_e": [1.33, 0.88], "species'_gain_of_bader_electrons_with_the_hole": 1.33, "correction_for_the_hole's_images_already_included_eV": 0.0}}, {"line": "Cl 2p3/2", "atom": "Cl2", "which_is": "Cl in HfCl4, bonded to Hf, and to 3 Ta of the surface", "atoms_like_it_with_itself": 2, "bond_lengths_ang": {"Hf": [2.83], "surface Ta": [2.61, 2.69, 2.69]}, "height_over_the_clean_face's_outermost_heavy_atom_ang": 2.0, "binding_energy_eV": {"r²SCAN": 199.94, "RPBE": 199.92, "PBEsol": 199.94}, "shifts": [{"from": "free HfCl4's Cl bonded to Hf", "eV": {"r²SCAN": -1.3, "RPBE": -1.44, "PBEsol": -1.31}, "initial-state_part_in_r²SCAN_eV": 1.59, "final-state_part_in_r²SCAN_eV": -2.89}], "in_r²SCAN": {"bader_charge_without_and_with_the_hole_e": [-0.77, -0.21], "species'_gain_of_bader_electrons_with_the_hole": 0.55, "correction_for_the_hole's_images_already_included_eV": 0.0}}, {"line": "Cl 2p3/2", "atom": "Cl3", "which_is": "Cl in HfCl4, bonded to Hf, and to Ta of the surface", "atoms_like_it_with_itself": 2, "bond_lengths_ang": {"Hf": [2.47], "surface Ta": [2.59]}, "height_over_the_clean_face's_outermost_heavy_atom_ang": 2.8, "binding_energy_eV": {"r²SCAN": 199.34, "RPBE": 199.35, "PBEsol": 199.36}, "shifts": [{"from": "free HfCl4's Cl bonded to Hf", "eV": {"r²SCAN": -1.9, "RPBE": -2.02, "PBEsol": -1.9}, "initial-state_part_in_r²SCAN_eV": 0.68, "final-state_part_in_r²SCAN_eV": -2.58}], "in_r²SCAN": {"bader_charge_without_and_with_the_hole_e": [-0.71, -0.1], "species'_gain_of_bader_electrons_with_the_hole": 0.67, "correction_for_the_hole's_images_already_included_eV": -0.01}}, {"line": "Ta 4f7/2", "atom": "Ta4", "which_is": "surface Ta bonded to 10 Ta, and to Cl and Hf of the species", "atoms_like_it_with_itself": 2, "bond_lengths_ang": {"Ta": "2.73 to 3.30", "species Cl": [2.61], "species Hf": [2.76]}, "height_over_the_clean_face's_outermost_heavy_atom_ang": -0.1, "binding_energy_eV": {"r²SCAN": 21.7, "RPBE": 21.69, "PBEsol": 21.69}, "shifts": [{"from": "the substrate's own line", "eV": {"r²SCAN": 0.14, "RPBE": 0.12, "PBEsol": 0.13}, "initial-state_part_in_r²SCAN_eV": 0.14, "final-state_part_in_r²SCAN_eV": 0.0}], "in_r²SCAN": {"bader_charge_without_and_with_the_hole_e": [0.05, -0.71], "correction_for_the_hole's_images_already_included_eV": 0.0}}, {"line": "Ta 4f7/2", "atom": "Ta5", "which_is": "surface Ta bonded to 10 Ta, and to Cl of the species", "atoms_like_it_with_itself": 6, "bond_lengths_ang": {"Ta": "2.79 to 3.37", "species Cl": [2.69]}, "height_over_the_clean_face's_outermost_heavy_atom_ang": 0.0, "binding_energy_eV": {"r²SCAN": 22.11, "RPBE": 22.08, "PBEsol": 22.09}, "shifts": [{"from": "the substrate's own line", "eV": {"r²SCAN": 0.55, "RPBE": 0.51, "PBEsol": 0.52}, "initial-state_part_in_r²SCAN_eV": 0.69, "final-state_part_in_r²SCAN_eV": -0.14}], "in_r²SCAN": {"bader_charge_without_and_with_the_hole_e": [0.06, -0.62], "range_of_the_like_atoms'_initial-state_shifts_from_this_one_eV": [-0.06, 0.1], "correction_for_the_hole's_images_already_included_eV": 0.0}}], "agreement_of_the_functionals": {"shifts_whose_sign_they_agree_on": 5, "shifts_whose_sign_they_disagree_on": 0, "their_mean_span": "0.13 eV, or 8% of the shifts' mean size"}, "clean_face's_top_atoms'_binding_energies_in_r²SCAN_eV": ["Ta bonded to 10 Ta, 0.0 Å deep: 21.91", "Ta bonded to 14 Ta, 2.2 Å deep: 21.58"], "structure": {"about": "In Å, with z along the outward normal. The atoms with lines are numbered, and the rest of the species and the slab's nearest atoms follow.", "cell_ang": [[11.41, 0.0, 0.0], [-3.803, 10.757, 0.0], [0.0, 0.0, 20.0]], "atoms": ["Hf1 0.00 0.00 0.00", "Cl2 2.67 -0.89 -0.31", "Cl3 0.34 2.38 0.55", "Ta4 -1.38 -0.03 -2.39", "Ta5 -2.41 2.76 -2.24", "Cl -2.67 0.89 -0.31", "Cl -0.33 -2.38 0.55", "Ta 0.51 2.65 -2.02", "Ta -0.50 -2.65 -2.02", "Ta 1.39 0.03 -2.39", "Ta 2.42 -2.76 -2.24", "Ta 4.34 0.01 -2.22", "Ta -4.34 -0.01 -2.22", "Ta -2.38 -1.37 -4.55", "Ta -0.46 1.38 -4.54", "Ta -1.43 4.05 -4.52", "Ta -3.34 1.36 -4.49", "Ta -3.32 5.40 -2.28", "Ta -5.28 2.71 -2.30", "Ta 0.47 -1.38 -4.54", "Ta -4.27 4.04 -4.52", "Ta -0.47 5.36 -2.28", "Ta -3.29 -2.73 -2.32"]}, "run_times": ["the ground state of a slab in VASP, in PBEsol and then RPBE and then r²SCAN (69 atoms): 3,273 s on 16 vCPUs (Intel Xeon).", "a core hole of a slab in VASP, in PBEsol and then RPBE and then r²SCAN, 5 runs (69 atoms): 2,018 to 3,252 s each on 16 vCPUs (AMD EPYC, Intel Xeon)."]}